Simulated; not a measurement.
{"formula": "AgPdTe3", "space_group": "P-1", "property": "plasma frequency and Fermi velocity", "method": {"name": "r²SCAN+rVV10", "program": "The DFT code and BoltzTraP2 26.3.1", "known_error": "In our tests on 28 metals, its plasma frequencies missed the measured ones by 13% in the median and were mostly too high, most of all in the magnets Fe and FeSn, at 1.7 and 2.6 times the measured."}, "notes": ["BoltzTraP2 interpolated the bands from 1094 irreducible k-points. The sums over the Fermi surface are at 300 K, without spin–orbit coupling. The plasma frequency is Drude's, unscreened. All electrons are taken to have one mean free path λ, which isn't calculated. Correlations that make electrons heavier are left out."], "values": {"plasma_frequency_eV": 2.78, "rms_fermi_velocity_1e5_m_per_s": 4.55, "resistivity_times_mean_free_path_1e-16_ohm_m2": 32.0, "lowest_plasma_frequency_eV": 1.77, "highest_plasma_frequency_eV": 4.08, "resistivity_times_mean_free_path_along_best_axis_1e-16_ohm_m2": 16.4, "resistivity_times_mean_free_path_along_worst_axis_1e-16_ohm_m2": 65.4}, "structure": {"cell": {"a": 6.716, "b": 6.687, "c": 7.198, "alpha": 110.7, "beta": 98.81, "gamma": 113.88}, "sites": [["Ag", "2i", 0.1055, 0.3446, 0.4591], ["Pd", "2i", 0.3377, 0.8258, 0.1627], ["Te", "2i", 0.1243, 0.3481, 0.0803], ["Te", "2i", 0.2686, 0.0232, 0.5269], ["Te", "2i", 0.471, 0.7347, 0.8279]], "relaxed_in": "r²SCAN+rVV10", "starting_structure": "a calculated one from the Alexandria database"}, "ground_state": {"method": "r²SCAN+rVV10", "program": "dft", "energy_above_hull_meV_per_atom": 57, "magnetic_order": "none"}, "notes_on_the_results": {"notes": ["The plasma frequency is 4.08 eV at 18° from a, 1.84 at 17° from the normal to the ab plane and 1.77 at 25° from [110], with a root mean square of 2.78. On their own k-mesh, these sums have 0.37 states per eV and atom at the Fermi level.", "The resistivity times λ is 16.4 × 10⁻¹⁶ Ω m² at 19° from a, 57.3 at 20° from the normal to the ab plane and 65.4 at 24° from [110], with a harmonic mean of 32.0."]}, "run_times": {"this_property": ["r²SCAN+rVV10 single point with band energies, 5 runs (10 atoms, 180 k-points): from 20 s (bands at 148 k-points) to 43 s (bands at 1,094 k-points) on 16 vCPUs (AMD EPYC), summing to 2.5 min.", "BoltzTraP2, band interpolation and Boltzmann transport, 3 runs (10 atoms, 5 bands): from 3 s (148 irreducible k-points) to 6 s (1,094 irreducible k-points) on 4 vCPUs (AMD EPYC), summing to 12 s.", "Together these used 40 vCPU-minutes."]}}